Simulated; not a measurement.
{"material": "amorphous Si₉₀B₁₀ oxide", "family": "silicate glasses and oxynitrides", "design": {"base": "Si", "second": "B", "second_percent": 10, "third": null, "third_percent": 0, "fourth": null, "fourth_percent": 0, "nitrogen": 0}, "nominal_atomic_percent": {"B": 3.39, "O": 66.1, "Si": 30.51}, "method": "One cell of this glass, which learned potentials quenched from the melt and DFT then relaxed. One cell's values scatter about the glass's. Springs kept the hot anions from pairing. So fast a quench leaves more disorder than a real glass has, and the composition may really crystallise or unmix. VASP then calculated the cells in r²SCAN+rVV10 at one k-point, without spin. A cell counts as relaxed if no force is over 0.15 eV/Å. A learned potential proposes how the ions follow a strain or a field, and directions in which it slides are pinned. That can leave one cell's modulus a fifth too high. The moduli are Voigt's averages, an upper bound. Neighbours are counted within 1.32 times the cation's usual distance to its three nearest anions, and their means are over the cations. The mean bond length averages each kind of bond's median. The formation energy is from the elements' crystals and molecules, whose runs had their own cutoff and k-meshes, with no correction. The electrons' responses are plain r²SCAN's. The spectrum is of independent electrons on a finer mesh, with the empty bands raised by HSE06's shift. Tauc's line is fitted where α is 30,000 to 200,000 per cm, and no gap is given where it ends well below the cells' lowest transitions. The index is at 633 nm, from ε∞ in a finite field, with that spectrum's dispersion.", "check_against_measurements": {"summary": "Against measurements on dense films and bulk glasses of oxides and oxynitrides, this method's mean error, and its root-mean-square error in a change, were: density 1% low and 5% (45 cases); Young's modulus 18% low and 21% (29 cases); index 1% high and 3% (34 cases); dielectric constant κ 3% low and 37% (76 cases); Tauc gap 13% low and 23% (31 cases, and 1 with no value). Over amorphous materials of all sorts, they were 1% high and 2% for 50 bond lengths, and 1% high and 13% for 53 coordination numbers. No formation energy or thermal conductivity was compared.", "properties": {"density": {"bar": "met", "least_change_taken_as_resolved": "12%"}, "Young's modulus": {"bar": "missed, with an error in a change of 21% (23% among films), against a bar of 11% and 64% for predicting no change", "least_change_taken_as_resolved": "26%"}, "refractive index": {"bar": "missed, with an error in a change of 4.1% among films, against a bar of 3.5% and 19% for predicting no change", "least_change_taken_as_resolved": "7%"}, "dielectric constant κ": {"bar": "missed, with an error in a change of 37% (45% among films), against a bar of 15% and 90% for predicting no change", "least_change_taken_as_resolved": "45%"}, "Tauc gap": {"bar": "missed, with an error in a change of 23%, against a bar of 9% and 39% for predicting no change", "least_change_taken_as_resolved": "26%"}, "mean bond length": {"bar": "missed, with an error in a change of 2.7% among films, against a bar of 2% and 22% for predicting no change", "least_change_taken_as_resolved": "4%"}, "mean coordination number": {"bar": "missed, with an error in a change of 13% (15% among films), against a bar of 10% and 69% for predicting no change", "least_change_taken_as_resolved": "17%"}}}, "atoms_in_the_cell": {"B": 2, "O": 65, "Si": 31}, "density_g_per_cm3": 2.188, "youngs_modulus_gpa": 64.164, "mean_coordination": 3.97, "mean_bond_length_angstrom": 1.61, "formation_energy_ev_per_atom": -2.934, "static_dielectric_constant": 3.77, "refractive_index": 1.46, "tauc_gap_ev": 8.07, "bulk_modulus_gpa": 38.094, "shear_modulus_gpa": 26.313, "electronic_dielectric_constant": 2.11, "hse06_gap_between_levels_at_gamma_ev": 6.127, "failures": [], "structure_from_the_learned_potential": {"cubic_cell_side_angstrom": 11.381, "positions_angstrom": {"B": [[2.084, 7.785, 5.125], [9.638, 3.09, 0.986]], "O": [[1.435, 0.3, 5.003], [6.347, 8.453, 0.018], [7.389, 6.372, 1.501], [7.484, 0.018, 8.749], [7.273, 4.412, 3.163], [3.894, 0.838, 4.229], [0.093, 0.008, 1.849], [6.782, 0.434, 6.23], [10.865, 10.202, 5.282], [1.078, 6.884, 5.329], [2.347, 8.401, 9.814], [4.983, 5.521, 3.863], [10.487, 8.923, 1.961], [6.509, 4.013, 5.553], [5.369, 8.063, 3.215], [1.941, 9.077, 5.621], [7.722, 8.798, 2.169], [1.85, 1.317, 11.115], [9.061, 10.969, 2.689], [8.364, 9.701, 6.295], [2.706, 3.615, 8.449], [1.319, 9.25, 0.649], [9.649, 2.026, 1.848], [5.472, 7.147, 5.753], [2.468, 2.723, 4.107], [3.861, 7.831, 7.736], [9.236, 8.566, 4.212], [7.784, 3.22, 10.051], [9.023, 4.272, 1.305], [10.198, 3.006, 11.135], [3.231, 5.932, 9.472], [1.261, 9.611, 3.289], [3.187, 7.395, 4.447], [6.438, 7.437, 8.175], [0.959, 1.584, 8.654], [2.976, 0.042, 9.097], [1.326, 6.992, 7.886], [5.206, 0.982, 8.313], [5.633, 10.268, 1.678], [5.168, 4.097, 9.59], [10.03, 3.714, 8.649], [7.133, 5.76, 10.054], [9.177, 9.782, 9.498], [10.733, 5.557, 6.876], [7.676, 5.195, 7.555], [7.207, 2.55, 7.584], [8.967, 7.193, 8.859], [11.153, 8.137, 10.085], [9.386, 1.23, 9.405], [3.433, 2.038, 1.722], [4.435, 1.527, 10.753], [0.507, 3.274, 6.806], [2.715, 1.842, 6.617], [5.146, 3.004, 3.46], [9.654, 11.355, 0.055], [3.038, 3.729, 11.054], [5.726, 9.498, 6.702], [10.469, 8.064, 6.639], [9.183, 3.582, 6.184], [0.697, 10.573, 9.869], [6.669, 10.102, 4.245], [7.354, 10.965, 11.169], [8.937, 7.874, 11.355], [6.411, 4.162, 0.618], [4.948, 10.399, 10.348]], "Si": [[8.612, 11.245, 10.038], [9.926, 0.449, 1.535], [7.58, 7.75, 0.761], [6.068, 10.085, 0.072], [2.588, 1.396, 5.088], [4.462, 0.379, 9.596], [9.204, 9.366, 2.815], [9.731, 9.118, 5.674], [7.642, 3.816, 6.691], [1.566, 0.532, 9.713], [5.96, 4.242, 4.062], [4.742, 7.037, 4.322], [5.352, 7.985, 7.134], [6.891, 10.263, 5.87], [6.585, 4.253, 10.38], [7.533, 4.766, 1.634], [1.722, 2.6, 7.647], [7.58, 6.394, 8.625], [6.734, 1.008, 7.762], [3.545, 4.349, 9.631], [1.034, 10.157, 4.806], [1.029, 9.091, 10.436], [0.486, 9.819, 1.892], [9.344, 2.774, 9.768], [10.465, 3.992, 7.115], [2.693, 7.268, 8.72], [3.169, 2.175, 0.15], [6.211, 9.386, 2.894], [0.211, 6.884, 6.715], [9.555, 8.296, 9.902], [3.79, 2.191, 3.266]]}}, "structure_relaxed_by_dft": {"cubic_cell_side_angstrom": 11.361, "positions_angstrom": {"B": [[2.084, 7.774, 5.127], [9.631, 3.095, 0.982]], "O": [[1.423, 0.307, 5.023], [6.33, 8.429, 0.006], [7.371, 6.361, 1.509], [7.479, 0.025, 8.72], [7.272, 4.398, 3.164], [3.887, 0.819, 4.23], [0.095, 0.02, 1.854], [6.764, 0.449, 6.204], [10.831, 10.182, 5.241], [1.079, 6.867, 5.325], [2.356, 8.408, 9.786], [4.972, 5.503, 3.851], [10.477, 8.911, 1.967], [6.487, 4.006, 5.549], [5.371, 8.035, 3.191], [1.929, 9.066, 5.63], [7.707, 8.789, 2.155], [1.838, 1.316, 11.093], [9.041, 10.951, 2.699], [8.338, 9.686, 6.284], [2.699, 3.612, 8.451], [1.33, 9.251, 0.646], [9.628, 2.031, 1.849], [5.494, 7.139, 5.733], [2.471, 2.719, 4.108], [3.854, 7.801, 7.702], [9.197, 8.536, 4.206], [7.778, 3.2, 10.039], [9.011, 4.279, 1.288], [10.201, 3.003, 11.111], [3.229, 5.929, 9.469], [1.279, 9.607, 3.288], [3.197, 7.398, 4.456], [6.434, 7.431, 8.164], [0.938, 1.596, 8.634], [2.954, 0.055, 9.066], [1.322, 6.976, 7.882], [5.193, 0.981, 8.289], [5.611, 10.248, 1.663], [5.162, 4.082, 9.572], [10.012, 3.702, 8.621], [7.124, 5.742, 10.043], [9.157, 9.754, 9.482], [10.698, 5.554, 6.867], [7.666, 5.187, 7.54], [7.198, 2.553, 7.577], [8.964, 7.166, 8.847], [11.143, 8.117, 10.075], [9.388, 1.217, 9.392], [3.424, 2.008, 1.725], [4.423, 1.519, 10.73], [0.517, 3.285, 6.781], [2.725, 1.847, 6.619], [5.145, 2.984, 3.454], [9.624, 11.325, 0.069], [3.038, 3.727, 11.055], [5.7, 9.496, 6.694], [10.452, 8.061, 6.634], [9.166, 3.573, 6.155], [0.678, 10.558, 9.846], [6.651, 10.081, 4.234], [7.328, 10.947, 11.137], [8.925, 7.855, 11.343], [6.395, 4.143, 0.625], [4.923, 10.37, 10.315]], "Si": [[8.599, 11.219, 10.018], [9.904, 0.453, 1.544], [7.562, 7.732, 0.759], [6.046, 10.061, 0.058], [2.586, 1.392, 5.092], [4.444, 0.375, 9.568], [9.186, 9.346, 2.814], [9.703, 9.102, 5.662], [7.628, 3.811, 6.675], [1.544, 0.539, 9.689], [5.952, 4.228, 4.053], [4.743, 7.023, 4.31], [5.349, 7.973, 7.117], [6.869, 10.254, 5.857], [6.577, 4.233, 10.366], [7.522, 4.757, 1.633], [1.72, 2.606, 7.636], [7.57, 6.381, 8.614], [6.72, 1.013, 7.74], [3.541, 4.347, 9.629], [1.031, 10.143, 4.806], [1.032, 9.08, 10.416], [0.495, 9.81, 1.895], [9.341, 2.764, 9.75], [10.445, 3.987, 7.09], [2.693, 7.26, 8.703], [3.16, 2.167, 0.157], [6.196, 9.369, 2.881], [0.208, 6.874, 6.708], [9.546, 8.271, 9.89], [3.788, 2.174, 3.265]]}}, "run_times": ["melt and quench on the learned potential PET-MAD-S 1.6 (with VASP's single points, to correct its pressure), 6 runs (98 to 103 atoms): 2,833 to 8,096 s each on 4 vCPUs (AMD EPYC, Intel Xeon).", "r²SCAN+rVV10 relaxation in VASP, 6 runs (98 to 103 atoms): 263 to 503 s each on 16 vCPUs (AMD EPYC, Intel Xeon).", "r²SCAN response to a field in VASP, 4 runs (98 to 100 atoms): 1,167 to 2,490 s each on 16 vCPUs (AMD EPYC).", "r²SCAN response to a field in VASP (again, by damped steps, as the Born charges had missed their sum rule), 3 runs (100 atoms): 1,241 to 2,400 s each on 16 vCPUs (AMD EPYC, Intel Xeon).", "r²SCAN+rVV10 force constants in VASP, 4 runs (98 to 100 atoms): 507 to 675 s each on 16 vCPUs (AMD EPYC).", "r²SCAN+rVV10 elastic constants in VASP, 6 runs (98 to 103 atoms): 654 to 1,532 s each on 16 vCPUs (AMD EPYC).", "HSE06 levels in VASP, 4 runs (98 to 100 atoms): 120 to 163 s each on 16 vCPUs (AMD EPYC, Intel Xeon).", "r²SCAN optical spectrum in VASP, 4 runs (98 to 100 atoms): 346 to 605 s each on 16 vCPUs (AMD EPYC, Intel Xeon)."]}